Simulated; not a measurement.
{"formula": "Ag2HgIrF8", "space_group": "P2/m", "property": "refractive index and optical absorption", "method": {"name": "r²SCAN by independent particles, moved to HSE06's gap, without excitons, local fields, phonons or spin–orbit coupling", "program": "dft", "known_error": "We have no test on magnets, and in our tests on 54 other crystals with direct gaps over 1.2 eV, it missed the refractive index measured below the gap by 3% on average."}, "notes": ["Spin–orbit coupling, which is left out, may change the gap and this spectrum.", "The onsets share the error of HSE06's gap. In our one test on a magnet of a 4d or 5d metal HSE06's gap was about 2 eV wider than the measured one, and in 44 magnetic insulators of 3d metals it missed by 0.7 eV on average.", "The remaining notes are on the crystal's structure and ground state.", "The magnetic orders were compared without spin–orbit coupling, which is strong on Ir, and can change which is lowest.", "r²SCAN can choose the wrong magnetic order, or give one to a crystal that really has none."], "caution": "Some of these results are doubtful; see the notes after them.", "structure": {"cell": {"a": 4.664, "b": 7.41, "c": 5.331, "beta": 94.24}, "sites": [["Ag", "2i", 0, 0.2574, 0], ["Hg", "1g", 0.5, 0, 0.5], ["Ir", "1h", 0.5, 0.5, 0.5], ["F", "2m", 0.1406, 0, 0.2514], ["F", "2n", 0.1502, 0.5, 0.2823], ["F", "4o", 0.3771, 0.3014, 0.7115]], "relaxed_in": "r²SCAN", "starting_structure": "a calculated one from the Alexandria database"}, "values": {"refractive_index_at_long_wavelengths": 1.9, "electronic_permittivity": 3.61, "refractive_index_at_589_nm": 2.51, "refractive_index_at_589_nm_by_polarisation": {"at 40° from a": 1.83, "along b": 2.32, "at 44° from c": 3.19}, "birefringence_at_long_wavelengths": 0.362, "birefringence_at_589_nm": 1.359, "abbe_number": null, "onset_of_direct_absorption_at_1_per_μm_eV": 1.82, "onset_above_band_gap_eV": 0.04, "onset_of_direct_absorption_at_10_per_μm_eV": 2.21, "direct_absorption_at_589_nm_per_μm": 3.0, "efficiency_of_an_ideal_solar_cell_0.5_μm_thick_by_direct_absorption_percent": 23.2}, "ground_state": {"method": "r²SCAN", "program": "dft", "energy_above_hull_meV_per_atom": 12, "magnetic_order": "antiferromagnetic"}, "notes_on_the_results": {"notes": ["Every transition is moved up by 1.43 eV, which makes the least direct gap 1.79 eV, as in HSE06. That is also its band gap, to within 0.02 eV.", "The transition across r²SCAN's least direct gap is forbidden or nearly so: its Kane energy 2|p|²/m is under 0.01 eV. No transition at that point up to 3.0 eV higher has a mean Kane energy of 1 eV.", "Some polarisation reaches 1 per μm at 1.80 eV, and at 2.23 eV all of them do, a spread of 0.43 eV. The first polarisation lies along b and the last at 40° from a, 90° apart. In between, the strongest absorption falls back to 1.1 per μm, at 1.92 eV.", "Up to 9 eV, the mean ε₂, smoothed by 0.1 eV, has peaks of 4.7 at 2.3 eV, 0.60 at 3.3 eV, 1.9 at 5.4 eV and 0.94 at 6.6 eV.", "Light of 589 nm lies above the direct gap, so the index there is the real part of a complex one, which we haven't tested and which can change fast with the wavelength. The mean index doesn't rise from 656 nm to 486, where it is 2.19 and 1.77, so it has no Abbe number.", "Sunlight (AM1.5G) offers 20.2 mA/cm² above the band gap of 1.78 eV, of which a film 500 nm thick on a mirror, with no reflection at its front, absorbs 17.1. With only the radiative loss of a perfect absorber with that gap, a film's efficiency would be 23.2%. That is as uncertain as the absorption near the edge.", "The shift exceeds the gap that it corrects, so the strength of the absorption near the edge is uncertain. Where that absorption is strong, the index is uncertain too, even at long wavelengths. In a magnet one shift for all transitions is crude, and those within an ion's own shell, which colour many such crystals, are missing. If p, d or f levels of Hg and Ir form a band edge, spin–orbit coupling mixes them, which can brighten a weak or forbidden transition, though not one that parity forbids, and can shrink the spread between polarisations.", "The remaining notes are on the crystal's structure and ground state.", "The ground state's band edges weren't searched for again with spin–orbit coupling, so its gap with that may be too wide.", "Without a U, the gap in r²SCAN of a compound with moments on an open d shell can be several times too narrow.", "Spin–orbit coupling takes the ground state's largest spin moment from 0.45 to 0.30 μB."]}, "run_times": {"this_property": ["HSE06 single point with band energies (24 atoms, 24 k-points, bands at 5 k-points, spin-polarised): 3.0 min on 16 vCPUs (Intel Xeon).", "r²SCAN single point with independent-particle optics (24 atoms, 264 k-points, 132-point k-mesh for the optics, 218 bands, k·p interpolation between the k-points, spin-polarised): 2.9 min on 16 vCPUs (Intel Xeon).", "r²SCAN single point with independent-particle optics (24 atoms, 264 k-points, 1 k-point for the optics, 39 empty bands, spin-polarised): 2.1 min on 16 vCPUs (Intel Xeon).", "Together these used 2.1 vCPU-hours."]}}